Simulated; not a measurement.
{"formula": "La2Rh4BiAs3", "space_group": "P-4m2", "property": "orbital make-up of the electronic states", "method": {"name": "r²SCAN, with Löwdin's projections of the states", "program": "our DFT code", "known_error": "In our tests on 61 crystals, our DFT code and VASP agreed within 0.05 eV on a centre and 1 point on a share nine times in ten, but another choice of orbitals often changes a share by 10 to 60% of itself, and typically moves a centre by 0.1 eV, or by 0.3 for an early metal's d and 0.7 for a metal's p."}, "notes": ["Our DFT code projects the states on free atoms' orbitals, made orthogonal by Löwdin's method, and our own script averages over energy, so counts and shares are approximate.", "A shell's centre is the mean energy of the middle 80% of its filled states, over all its element's atoms, and its marks are the means around their 10% and 90% points. Its count includes its share of the bonds, so a formally empty shell has one too.", "Energies are from the Fermi level, and states are counted down to −12 eV, or −17 for La 5d, Bi 6s, Bi 6p, As 4s and As 4p. A shell may have gaps between its marks, so its centre is a mean and needn't be a level. Weight in a distant band can pull a mark far out, and the centre too.", "Densities of states are of both spins, and are converged to about 5%, except beside narrow peaks and in dips. Those at the Fermi level are averaged over about 0.1 eV, so beside a steep edge they take in its tail.", "The rest of the states lies in shells that aren't named, such as most elements' outer s, or in no orbital, as between the atoms. Most metals' empty p shells aren't projected on, so their neighbours' counts and shares take in part of that weight.", "The d shell of La is wide enough to take in part of the neighbours' states, so its weight in the filled states and at the Fermi level can be too high.", "The f shell of La is empty in the free atom, so its count is mixed in from other states, and its weight in the filled states and at the Fermi level depends much on the projection.", "These states are calculated without spin–orbit coupling, which would split Bi 6p."], "caution": "The crystal's structure or ground state is in some doubt; see the notes after the results.", "values": {"filled_shells": {"La 5d": {"electrons_per_atom": 2.1, "centre_eV": -2.63, "lower_mark_eV": null, "upper_mark_eV": -0.4}, "La 4f": {"electrons_per_atom": 0.2, "centre_eV": -1.91, "lower_mark_eV": -4.7, "upper_mark_eV": -0.3}, "Rh 4d": {"electrons_per_atom": 8.4, "centre_eV": -2.66, "lower_mark_eV": -4.9, "upper_mark_eV": -1.1}, "Bi 6s": {"electrons_per_atom": 1.7, "centre_eV": -11.49, "lower_mark_eV": -13.5, "upper_mark_eV": -4.4}, "Bi 6p": {"electrons_per_atom": 3.0, "centre_eV": -4.05, "lower_mark_eV": null, "upper_mark_eV": -0.8}, "As 4s": {"electrons_per_atom": 1.6, "centre_eV": -11.75, "lower_mark_eV": -12.6, "upper_mark_eV": -6.6}, "As 4p": {"electrons_per_atom": 3.4, "centre_eV": -4.19, "lower_mark_eV": -5.8, "upper_mark_eV": -1.0}}, "states_at_the_fermi_level_per_eV_per_atom": 0.63, "mean_states_per_eV_per_atom_in_ranges_from_the_fermi_level": {"−1.5 to 0 eV": 0.66, "−0.3 to 0 eV": 0.54, "0 to 0.3 eV": 0.66, "0 to 1.5 eV": 0.46}, "shares_at_the_fermi_level_percent": {"Rh 4d": 45, "As 4p": 19, "La 5d": 19, "Bi 6p": 6, "La 4f": 3, "As 4s": 2, "Bi 6s": 1, "the rest": 5}, "states_at_the_fermi_level_per_eV_per_atom_of_its_element": {"La 5d": 0.6, "La 4f": 0.1, "Rh 4d": 0.72, "Bi 6s": 0.052, "Bi 6p": 0.36, "As 4s": 0.041, "As 4p": 0.4}}, "structure": {"cell": {"a": 4.255, "c": 10.897}, "sites": [["La", "2g", 0, 0.5, 0.2364], ["Rh", "1a", 0, 0, 0], ["Rh", "1b", 0.5, 0.5, 0], ["Rh", "2g", 0, 0.5, 0.6526], ["Bi", "1c", 0.5, 0.5, 0.5], ["As", "1d", 0, 0, 0.5], ["As", "2g", 0, 0.5, 0.8729]], "relaxed_in": "r²SCAN", "starting_structure": "a calculated one from the Alexandria database"}, "ground_state": {"method": "r²SCAN", "program": "our DFT code", "energy_above_hull_meV_per_atom": 100, "magnetic_order": "none", "kind_of_order_is_decided_in_this_method": false}, "notes_on_the_results": {"notes": ["Part of La 5d lies far down, among the s bands, which pull its lower mark down to −8.1 eV, so that isn't given as a value.", "Part of Bi 6p lies far down, among the s bands, which pull its lower mark down to −7.8 eV, so that isn't given as a value.", "Within 1.5 eV of the Fermi level the density of states, per eV and atom and averaged over about 0.1 eV, is highest (0.97) at −1.30 eV. Within 1.5 eV of the Fermi level it is lowest (0.20) at +1.05 eV.", "The remaining notes are on the crystal's structure and ground state.", "The magnetic order is undecided, since the lowest states are too close to rank with confidence."]}, "run_times": {"this_property": ["Our DFT code, r²SCAN single point with density of states (10 atoms, 256 k-points, 1,536-point k-mesh for the density of states): 49 s on 16 vCPUs (AMD EPYC)."]}}